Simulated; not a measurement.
{"formula": "Pb4SeBr6", "space_group": "Imm2", "property": "Seebeck coefficient against doping and temperature", "of": {"carriers": "holes"}, "method": {"name": "Boltzmann equation at a constant relaxation time, on HSE06's bands with spin–orbit coupling, as our own script fitted them to its levels and r²SCAN's", "program": "The DFT code and BoltzTraP2 26.3.1", "known_error": "In our only tests with gaps over 1 eV in r²SCAN, on three oxides and TiCoSb, whose gaps reach 2.2 eV, it fell short of all 14 measured coefficients, typically by a third."}, "notes": ["BoltzTraP2 interpolated the bands from 191 k-points that symmetry leaves distinct, and misses further points near the edges by about 2 meV.", "Each mass is that of one parabolic band with as many holes and the same conductivity or Seebeck coefficient.", "The values without an axis are for grains of all orientations side by side.", "While one sign of carrier conducts, the coefficient depends on how the relaxation time changes with energy, and not on its length. The second set of values has scattering in proportion to the density of states, which in doped crystals missed measurements by more, nearly always falling short, and sometimes had the wrong sign.", "The highest power factor is sought among the dopings of 10¹⁷ to 10²¹ per cm³ that give the coefficient the carriers' own sign, and leave the Fermi level within 0.5 eV of the gap.", "Doping only moves the Fermi level in the static crystal's bands, which is crude at 10²¹ per cm³. Phonon drag and polarons are left out, and whether the crystal can be so doped or so heated isn't calculated.", "The remaining notes are on the crystal's structure and ground state.", "Without spin–orbit coupling, the gap in r²SCAN+rVV10 of a halide of Tl or Pb is typically about 10% too narrow.", "With spin–orbit coupling a gap in r²SCAN+rVV10 is usually too narrow, so it needn't be nearer the real one than the gap without."], "structure": {"cell": {"a": 4.332, "b": 15.765, "c": 9.859}, "sites": [["Pb", "2a", 0, 0, 0], ["Pb", "2b", 0, 0.5, 0.0315], ["Pb", "4d", 0, 0.2452, 0.7776], ["Se", "2a", 0, 0, 0.7147], ["Br", "4d", 0, 0.1189, 0.2949], ["Br", "4d", 0, 0.3102, 0.078], ["Br", "4d", 0, 0.3629, 0.4687]], "relaxed_in": "r²SCAN+rVV10", "starting_structure": "a calculated one from the Materials Project"}, "values": {"net_doping_per_cm3": [1e+18, 1e+19, 1e+20, 1e+21], "seebeck_coefficient_microvolt_per_K": {"300 K": [563, 367, 190, 57], "600 K": [676, 478, 284, 108], "900 K": [728, 530, 333, 144]}, "seebeck_coefficient_with_scattering_by_density_of_states_microvolt_per_K": {"300 K": [454, 258, 87, -1], "600 K": [584, 386, 194, 38], "900 K": [656, 458, 262, 88]}, "seebeck_coefficient_by_axis_microvolt_per_K": {"a": {"300 K": [553, 357, 181, 56], "600 K": [673, 475, 281, 113], "900 K": [731, 533, 336, 152]}, "b": {"300 K": [582, 386, 202, 62], "600 K": [683, 485, 290, 110], "900 K": [729, 531, 334, 142]}, "c": {"300 K": [570, 375, 200, 56], "600 K": [675, 477, 282, 95], "900 K": [718, 520, 322, 127]}}, "conductivity_over_relaxation_time_1e18_per_ohm_m_s": {"300 K": [0.022, 0.22, 1.8, 9.2], "600 K": [0.011, 0.11, 1.0, 6.8], "900 K": [0.0069, 0.069, 0.67, 5.2]}, "conductivity_over_relaxation_time_by_axis_1e18_per_ohm_m_s": {"a": {"300 K": [0.038, 0.37, 3.0, 14], "600 K": [0.017, 0.17, 1.6, 11], "900 K": [0.011, 0.11, 1.1, 8.4]}, "b": {"300 K": [0.015, 0.15, 1.3, 7.1], "600 K": [0.0081, 0.08, 0.76, 5.3], "900 K": [0.0053, 0.053, 0.51, 4.0]}, "c": {"300 K": [0.014, 0.13, 1.1, 6.7], "600 K": [0.007, 0.07, 0.66, 4.5], "900 K": [0.0044, 0.044, 0.42, 3.2]}}, "fermi_level_below_the_valence_band_top_eV": {"300 K": [-0.11, -0.04, 0.02, 0.12], "600 K": [-0.29, -0.18, -0.05, 0.09], "900 K": [-0.51, -0.33, -0.15, 0.05]}, "conductivity_mass_in_electron_masses": {"300 K": [1.3, 1.3, 1.6, 3.1], "600 K": [2.6, 2.6, 2.8, 4.1], "900 K": [4.1, 4.1, 4.2, 5.4]}, "seebeck_mass_in_electron_masses": {"300 K": [1.7, 1.7, 1.9, 1.9], "600 K": [2.1, 2.1, 2.1, 2.0], "900 K": [2.1, 2.1, 2.0, 1.9]}, "highest_power_factor_over_relaxation_time_1e10_W_per_m_K2_s": {"300 K": 6.7, "600 K": 11, "900 K": 12}, "doping_at_that_power_factor_per_cm3": {"300 K": 2e+20, "600 K": 4e+20, "900 K": 6e+20}, "seebeck_coefficient_at_that_power_factor_microvolt_per_K": {"300 K": 157, "600 K": 183, "900 K": 190}, "gap_of_these_bands_eV": 2.12}, "ground_state": {"method": "r²SCAN+rVV10", "program": "dft", "energy_above_hull_meV_per_atom": 28, "magnetic_order": "none"}, "notes_on_the_results": {"notes": ["The bands are r²SCAN's, corrected by a fit to HSE06's own levels at 60 k-points. Near the edges the fit misses a point that is left out of it by about 23 meV, on average.", "The bands have a gap of 2.12 eV, against a gap of 1.82 eV in r²SCAN with spin–orbit coupling.", "Within 0.3 eV of their top, the valence bands have maxima at a point near k = (0.13, 0.99, 0.26) (4 valleys, in one spin–orbit branch), at a point near k = (0.1, 0.01, 0.43) (2 valleys, in one spin–orbit branch, 0.20 eV lower) and at a point near k = (0.11, 0.01, 0) (2 valleys, in one spin–orbit branch, 0.22 eV lower). Here k is in the reciprocal axes of the conventional cell. Near the valence band's top the fit misses one of HSE06's own levels by 63 meV, so a valley there may be only the fit's, and the holes' masses and coefficients may be well off. Valleys with a barrier of under 15 meV between them count as one. Where the coupling parts the spins, a valley that is named for a point may lie beside it."]}, "run_times": {"this_property": ["r²SCAN single point, 2 runs (11 atoms): 13 s (40 k-points) and 26 s (135 k-points) on 4 vCPUs (AMD EPYC).", "r²SCAN single point with band energies, 2 runs (11 atoms, 40 k-points): 16 s (bands at 12 k-points) and 29 s (bands at 44 k-points) on 4 vCPUs (AMD EPYC).", "r²SCAN+SOC single point with band energies, 7 runs (11 atoms, 40 k-points): from 15 s (bands at 6 k-points) to 52 s (bands at 22 k-points) on 16 vCPUs, summing to 3.8 min.", "Gaussian-process model of a hybrid's correction to the bands, 5 runs: 1 to 4 s each on 4 vCPUs (Intel Xeon), summing to 11 s.", "HSE06+SOC single point with band energies, 4 runs (11 atoms, 16 k-points, light settings): from 3.0 min to 5.3 min (both of those: bands at 12 k-points) on 16 vCPUs, summing to 16 min.", "BoltzTraP2, band interpolation and Boltzmann transport (11 atoms, 18 bands, 191 irreducible k-points): 6 s on 4 vCPUs (Intel Xeon).", "BoltzTraP2, band interpolation and search for valleys (11 atoms, 18 bands, 191 irreducible k-points): 4 s on 4 vCPUs (Intel Xeon).", "Together these used 5.4 vCPU-hours."]}}